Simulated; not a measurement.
{"fragment": "SiHBr3", "formula": "SiHBr3", "face": "HfSi(210)", "about": "Part of a network of reactions for the thermal atomic layer deposition of HfSi on itself. The slab was cut from the crystal at rev-vdW-DF2's lattice (a = 6.878, b = 3.778, c = 5.234 Å), and is 6.0 Å thick, with its lowest 42% of atoms held and Si outermost. In rev-vdW-DF2 it had the lowest surface energy of 39 endings of 9 low-index faces that aren't polar, each in its smallest cell, at chemical potentials midway between those of the film's equilibria with its two neighbouring solids. In rev-vdW-DF2's tests of this slab with Cl, CO and an adatom, a finer k-mesh than the energies' moved an energy of adsorption by up to 0.004 eV (0.2%), a wider cell (where the site was the same) by 0.009 eV (0.5%), and more held layers by 0.07 eV (4.1%), where the percentages are of those energies' mean size.", "method": "Plane-wave PAW DFT. rev-vdW-DF2 made the structures and vibrations, from starts that learned potentials proposed, and r²SCAN+rVV10, optB88-vdW and RPBE are single points on those structures. optB88-vdW is close kin to rev-vdW-DF2, so their agreement shows little, and RPBE has no dispersion, so it binds large fragments too weakly. A star marks what is adsorbed. Each fragment is alone in its cell on a clean face, where a film that grows is crowded and rough. Energies are electronic, with no zero-point energy unless they say so. The slab is Hf24Si24, with its lowest 20 atoms held, in a cell of 1.07 nm² by 22.5 Å, with a dipole correction. Its k-mesh is 2×2 shifted for structures and 3×3 for energies, which are extrapolated from a Gaussian smearing of 0.2 eV. Each energy had a search for lower electronic states. rev-vdW-DF2's also tested for a magnet, and the other methods have spin only where it found one. Free molecules and solids were relaxed in rev-vdW-DF2 too, in cells and meshes of their own, and each method has one cutoff for them and the slab. Atoms count as bonded within 1.22 times the sum of their covalent radii plus 0.1 Å, and hollows of different stacking aren't told apart. Wavenumbers are with the slab held still, so by the reduced mass the stretch of a bond to one of its atoms is too low, by up to about half where that atom is much the lighter.", "search": "The learned potential PET-MAD relaxed 112 starts, which were made by bringing the free molecule down onto the face, and as that could put its centre on the slab, 48 more that were docked. It then tried 64 changes to the lowest. Another learned potential relaxed 144 more starts. DFT relaxed 5 of the proposed structures.", "known_errors": ["Against 9 binding energies of H, O and small molecules on Ru, Rh and Ir, derived from measurements, the mean absolute error was 0.33 eV (29% of the mean size) in rev-vdW-DF2, 0.49 (43%) in r²SCAN+rVV10, 0.33 (29%) in optB88-vdW and 0.29 (25%) in RPBE. In rev-vdW-DF2, all of them were too strong. RPBE's error is mostly that of NH₃ and two alkanes, which it binds too weakly or not at all. In rev-vdW-DF2, 7 differences between them of over 0.2 eV (0.61 on average) were 25% off, and 100% had the right sign. So rev-vdW-DF2 missed our pass mark (0.2 eV and 25%, with differences under 50% off and 85% right in sign). Trends between faces are barely tested. No measured case had a halogen, a precursor or a large ligand, or was on Mo or a compound.", "A random 75 early fragments were searched again, about three times as hard and from another seed. In rev-vdW-DF2 that found a state over 0.1 eV lower (3% of a mean formation energy) in 6 of them, by at most 0.8 eV. The larger ones among them had had about 50 to 65 starts on PET-MAD, where later ones have 112."], "first_starts_that_became_something_else_on_PET-MAD": {"SiHBr2* + Br*": 13, "SiBr2* + Br* + H*": 8, "SiBr3* + H*": 8, "SiHBr* + 2 Br*": 2, "others": 1}, "adsorption_energy_eV": {"reaction": "SiHBr3(g) → SiHBr3*", "rev-vdW-DF2": -2.06, "r²SCAN+rVV10": -2.06, "optB88-vdW": -2.04, "RPBE": -0.77, "range": "1.29 eV, 74% of their mean size (0.02 eV without RPBE)", "signs": "agree"}, "formation_energy_eV": {"reaction": "3 HBr(g) + SiH4(g) → SiHBr3* + 3 H2(g)", "rev-vdW-DF2": -4.35, "r²SCAN+rVV10": -4.46, "optB88-vdW": -4.4, "RPBE": -2.83, "range": "1.63 eV, 41% of their mean size (0.11 eV without RPBE)", "signs": "agree"}, "desorption": {"about": "Whole, by detailed balance with an ideal gas, assuming that every collision sticks with no barrier, on 15 sites a nm². It may react sooner. The adsorbate's atoms vibrate harmonically on a rigid slab, with imaginary modes and those under 50 cm⁻¹ raised to that, which understates the entropy of what is loosely bound.", "°C": [200, 300, 400], "rev-vdW-DF2_zero_point_change_on_adsorbing_eV": -0.04, "free_energy_of_adsorption_at_10_Pa_eV": {"rev-vdW-DF2": [-0.79, -0.53, -0.27], "r²SCAN+rVV10": [-0.79, -0.53, -0.28], "optB88-vdW": [-0.77, -0.51, -0.26], "RPBE": [0.5, 0.76, 1.01]}, "log10_rate_constant_per_s": {"rev-vdW-DF2": [-4.7, -1.0, 1.6], "r²SCAN+rVV10": [-4.7, -1.0, 1.5], "optB88-vdW": [-4.5, -0.8, 1.7], "RPBE": [9.0, 10.3, 11.2], "range": [13.7, 11.3, 9.7], "range_without_RPBE": [0.2, 0.2, 0.2]}}, "in_rev-vdW-DF2": {"bonded": "Br to 1 Hf (×2); Si to 2 Hf; H to 1 Hf", "bonds_to_the_slab_Å": {"Br1–Hf(s)": [2.87], "Si2–Hf(s)": [2.62, 3.09], "H3–Hf(s)": [1.96], "Br4–Hf(s)": [2.71]}, "own_bonds_Å": {"Br1–Si2": 2.47, "Si2–H3": 1.69, "Si2–Br4": 2.55, "Si2–Br5": 2.26}, "bader_charge_e": -1.02, "bader_charges_e": {"Br1": -0.58, "Si2": 1.29, "H3": -0.55, "Br4": -0.54, "Br5": -0.63}, "work_function_eV": {"clean": 4.4, "with_it": 4.8}, "d_band_centre_of_the_bonded_atoms_when_clean_eV": 1.4, "largest_move_of_a_slab_atom_Å": 0.19, "wavenumbers_cm-1": "32 35 43 70 93 101 103 128 133 219 257 410 500 1069 1404", "structure_Å": "Br1 0.00 0.00 2.39; Si2 1.96 -1.29 1.63; H3 2.67 0.09 0.97; Br4 1.07 -3.56 2.39; Br5 3.33 -1.09 3.42; Hf(s) -0.68 0.85 -0.26; Hf(s) 2.33 -0.55 -0.85; Hf(s) 1.66 -3.72 -0.25"}, "doubts": ["Some of these results are doubtful; see the notes after them."], "notes_on_the_results": {"doubts": ["In DFT 4 of its 5 starts didn't stay whole, and the lowest of those became SiHBr2* + Br*, so this minimum may be a high and short-lived one, whose energy is no guide to how strongly the face binds it."]}, "run_times": ["a search for a fragment's poses with the learned potential PET-MAD (53 atoms): 414 s on 16 vCPUs (AMD EPYC).", "relaxations with a learned potential, and not DFT (53 atoms): 15 s on one shared H100.", "rev-vdW-DF2 relaxation of a slab, 6 runs (48 to 53 atoms): 69 to 580 s each on 16 vCPUs (AMD EPYC, Intel Xeon).", "rev-vdW-DF2 single point on a slab, with a search for lower electronic states, 3 runs (48 to 53 atoms): 25 to 248 s each on 16 vCPUs (AMD EPYC, Intel Xeon).", "r²SCAN+rVV10 single point on a slab, with a search for lower electronic states, 2 runs (48 to 53 atoms): 90 to 428 s each on 16 vCPUs (AMD EPYC, Intel Xeon).", "optB88-vdW single point on a slab, with a search for lower electronic states, 2 runs (48 to 53 atoms): 50 to 96 s each on 16 vCPUs (AMD EPYC).", "RPBE single point on a slab, with a search for lower electronic states, 2 runs (48 to 53 atoms): 24 to 32 s each on 16 vCPUs (AMD EPYC).", "rev-vdW-DF2 force constants of an adsorbate by finite differences in the DFT code (53 atoms): 290 s on 16 vCPUs (AMD EPYC)."]}